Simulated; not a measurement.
{"formula": "LaMgAu2Zn", "space_group": "I-4m2", "property": "optical response and colour of a metal", "method": {"name": "r²SCAN", "program": "dft", "known_error": "In our tests on 21 metals, its reflectance near 633 nm missed the measured one by 4 percentage points in the median, but by 19 to 28 in copper, TiN and AuAl₂, and in an earlier test by 38 in VN."}, "notes": ["The spectrum is that of independent particles, without local fields or spin–orbit coupling. The free electrons' damping isn't calculated, but taken as 0.1 eV. The transitions between bands are smeared by 0.1 eV, and their lifetimes, which would smooth peaks and dips, are left out.", "A reflectance is a flat surface's at normal incidence, and the colour is that of its mirror reflection in daylight. They and ε are means over polarisations. The film is free-standing and has that mean ε, and the sunlight is AM1.5G. The sphere is far smaller than the wavelength, and a value for a range is a mean over photon energy.", "r²SCAN puts the filled d bands of Au too high, so any transitions from them begin too low, in a true metal by some tenths of an eV. r²SCAN misplaces the f levels of La, so the transitions from or to them are unreliable.", "The lowest plasmon is taken as the first energy at which ε₁ rises through zero with an ε₂ under 2, or under 5 if that zero is sharp. The strongest peak of energy loss can lie far higher. Over 8 eV ε₁ often grazes zero, so the plasmon can be many eV wide, and another zero could have counted. Its energy hasn't been tested against measurement."], "values": {"unscreened_plasma_energy_of_free_electrons_eV": 5.42, "least_unscreened_plasma_energy_over_polarisations_eV": 5.12, "polarisation_of_plasmon_and_onset": "none, as they are those of the mean ε", "lowest_plasmon_eV": 10.54, "interband_onset_eV": null, "reflectance_percent": {"450 nm": 49, "550 nm": 63, "633 nm": 63, "650 nm": 65}, "permittivity_at_633_nm": {"ε1": -8.4, "ε2": 13}, "interband_ε2": {"0.5 eV": 85, "0.75 eV": 47, "1 eV": 35, "1.25 eV": 22, "1.5 eV": 15, "2 eV": 13, "3 eV": 8.4, "5 eV": 5.7}, "plasmonic_quality_−ε1/ε2_at_633_nm": 0.64, "colour_CIELAB": {"L*": 83, "a*": -3, "b*": 11, "C*": 11}, "sunlight_absorbed_by_an_opaque_piece_percent": 31, "daylight_through_a_10_nm_film_percent": 35, "width_of_hyperbolic_range_eV": 0.0, "absorption_of_a_small_sphere_in_water_um2_per_um3": {"400 to 700 nm": 26, "700 to 1350 nm": 4.5}, "mean_interband_ε2_from_800_to_2500_nm": 37}, "structure": {"cell": {"a": 4.147, "c": 12.654}, "sites": [["La", "2a", 0, 0, 0], ["Mg", "2c", 0, 0.5, 0.25], ["Au", "4e", 0, 0, 0.3875], ["Zn", "2d", 0, 0.5, 0.75]], "relaxed_in": "r²SCAN", "starting_structure": "a calculated one from the Open Quantum Materials Database"}, "ground_state": {"method": "r²SCAN", "program": "dft", "energy_above_hull_meV_per_atom": 5, "magnetic_order": "none"}, "notes_on_the_results": {"notes": ["The free electrons' plasma energy is 5.42 eV (5.6 across c and 5.1 along c). With the transitions between bands, the lowest plasmon lies at 10.54 eV, where the mean ε₁ rises through zero and ε₂, with the free electrons' part, is 1.2.", "Up to 8 eV, the mean ε₂ of the transitions between bands has a local peak of 5.8 at 4.8 eV. It is already over 1 at 0.3 eV, the lowest energy that is looked at, so no onset is given. A clear window, in which it stays under 1 just above the plasmon, is looked for only where the plasmon lies under 5 eV.", "Between 0.5 and 5 eV, a small sphere of it in water absorbs with its most prominent peak at 3.92 eV, where its cross-section for each volume is 82 μm² per μm³ and ε is −2.0 + 3.9i for the polarisation that absorbs most. The sphere's plasmon needs ε₁ near −3.5 and a small ε₂.", "From 4.21 eV to 4.83 eV, ε₁ is negative for one polarisation and positive for another, and that is the widest of several such stretches. But to count as hyperbolic it has to be larger in size than ε₂ in both, and no such range is 0.05 eV wide. Within that stretch it comes nearest at 4.36 eV, where ε is 0.57 + 4.9i across c and −1.7 + 5.5i along c."]}, "run_times": {"this_property": ["r²SCAN single point with independent-particle optics (5 atoms, 576 k-points, 82 bands, k·p interpolation between the k-points): 54 s on 4 vCPUs (AMD EPYC)."]}}